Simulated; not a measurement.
{"material": "amorphous B₀.₇Sc₀.₃O₁.₅ on 4H-SiC", "family": "amorphous insulators on GaN and silicon carbide", "design": {"channel": "4H-SiC", "host": "B", "guest": "Sc", "share": 0.3, "nitrogen": 0}, "what": "one periodic stack of amorphous B₀.₇Sc₀.₃O₁.₅ and 4H-SiC(0001), with two interfaces", "formula": "Sc14B32C120H24O81Si120", "method": "Quenched from the melt with the learned potential PET-MAD, and partly relaxed in r²SCAN with the channel's inner planes held. The barriers use this stack's line-up, HSE06 edges for the channel, and dielectric-dependent PBE0 edges for the vibrating glass. The channel is two mirrored halves, whose backs are capped with hydrogen and face each other across a gap.", "check_against_measurements": {"summary": "Barriers for holes were compared with 18 photoemission values from three groups, mostly of simple oxides on GaN. A change of insulator within one group's values was 0.63 eV off, against 1.03 eV for predicting no change, but among the metal oxides alone it was hardly better than predicting no change. Barriers for electrons failed the same check (1.6 eV off, no better than no change), and oxynitrides, the interface's own dipole and the other properties are unchecked.", "properties": {"barrier for holes": {"bar": "missed, with an error in a change of 0.63 eV, where 0.5 was allowed and predicting no change gives 1.03", "least_change_taken_as_resolved": "0.65 eV"}}, "failed": {"barrier for electrons": "an error in a change of 1.63 eV, against a bar of 0.50 and 1.60 for predicting no change"}}, "known_limit": "Against 12 measured cases on GaN and SiC, ten of this method's conduction edges were within about 0.8 eV, as often high as low. MgO's was about 3 eV too low, and that of an oxide of Al and Ti 1.5 eV too high. So a change in the barrier for electrons between insulators was no better than predicting none.", "caveats": ["By our own rule, a cell is partly crystallised if its cations' strongest Bragg peak is over half a perfect crystal's. Glassy ones have 0.15 to 0.4 of it, and some lie between.", "The hybrid's gaps of these glasses can miss those of real films by about 2 eV either way. Silica's is 9.9 eV against a measured 8.9 (Afanas'ev and Stesmans, 2000), and MgO's barriers on GaN are 2.3 eV for holes and 0.1 for electrons, against a measured 1.2 and 2.8 (Supardan and colleagues, 2019)."], "quench_ps": 13.8, "partly_crystallised": false, "strongest_bragg_peak_of_the_cations": 0.208, "barriers_ev": {"electrons": 1.54, "holes": 3.558}, "r2scan_gap_at_one_k_point_ev": 2.58, "largest_force_left_ev_angstrom": 0.046, "structure_from_learned_potential": {"lattice_angstrom": [[9.228, 5.328, 0.0], [-9.228, 5.328, 0.0], [0.0, 0.0, 46.91]], "sites_fractional": [["Si", 0.9986, 0.4936, 0.585], ["Si", 0.1579, 0.8317, 0.5859], ["Si", 0.9928, 0.9997, 0.5836], ["Si", 0.1645, 0.337, 0.584], ["Si", 0.3383, 0.6693, 0.5849], ["Si", 0.3322, 0.1716, 0.586], ["Si", 0.503, 0.5031, 0.5829], ["Si", 0.67, 0.8381, 0.5829], ["Si", 0.4984, 0.0018, 0.5861], ["Si", 0.6613, 0.3326, 0.5836], ["Si", 0.8359, 0.6691, 0.5819], ["Si", 0.8311, 0.1597, 0.5838], ["C", 0.1651, 0.6656, 0.5731], ["C", 0.3293, 0.9995, 0.5732], ["C", 0.1639, 0.1682, 0.5721], ["C", 0.3337, 0.5011, 0.5706], ["C", 0.501, 0.8372, 0.5711], ["C", 0.4981, 0.3341, 0.57], ["C", 0.6687, 0.6698, 0.57], ["C", 0.8314, 0.9996, 0.5683], ["C", 0.6652, 0.1663, 0.5717], ["C", 0.8339, 0.4982, 0.5713], ["C", 0.0002, 0.8367, 0.5697], ["C", 0.9962, 0.3305, 0.5705], ["Si", 0.1662, 0.6665, 0.5314], ["Si", 0.3323, 0.9997, 0.5317], ["Si", 0.1663, 0.1671, 0.5311], ["Si", 0.3333, 0.5, 0.5305], ["Si", 0.5002, 0.8345, 0.5308], ["Si", 0.4992, 0.3331, 0.5303], ["Si", 0.6671, 0.6675, 0.5301], ["Si", 0.833, 0.9999, 0.5295], ["Si", 0.6661, 0.166, 0.531], ["Si", 0.8338, 0.4992, 0.5306], ["Si", 0.0005, 0.8345, 0.5301], ["Si", 0.9991, 0.3327, 0.5304], ["C", 0.1667, 0.5, 0.5172], ["C", 0.3333, 0.8333, 0.5172], ["C", 0.1667, 1.0, 0.5172], ["C", 0.3333, 0.3333, 0.5172], ["C", 0.5, 0.6667, 0.5172], ["C", 0.5, 0.1667, 0.5172], ["C", 0.6667, 0.5, 0.5172], ["C", 0.8333, 0.8333, 0.5172], ["C", 0.6667, 1.0, 0.5172], ["C", 0.8333, 0.3333, 0.5172], ["C", 0.0, 0.6667, 0.5172], ["C", 0.0, 0.1667, 0.5172], ["Si", 0.1667, 0.5, 0.4768], ["Si", 0.3333, 0.8333, 0.4768], ["Si", 0.1667, 1.0, 0.4768], ["Si", 0.3333, 0.3333, 0.4768], ["Si", 0.5, 0.6667, 0.4768], ["Si", 0.5, 0.1667, 0.4768], ["Si", 0.6667, 0.5, 0.4768], ["Si", 0.8333, 0.8333, 0.4768], ["Si", 0.6667, 1.0, 0.4768], ["Si", 0.8333, 0.3333, 0.4768], ["Si", 0.0, 0.6667, 0.4768], ["Si", 0.0, 0.1667, 0.4768], ["C", 0.1667, 0.6667, 0.4634], ["C", 0.3333, 0.0, 0.4634], ["C", 0.1667, 0.1667, 0.4634], ["C", 0.3333, 0.5, 0.4634], ["C", 0.5, 0.8333, 0.4634], ["C", 0.5, 0.3333, 0.4634], ["C", 0.6667, 0.6667, 0.4634], ["C", 0.8333, 0.0, 0.4634], ["C", 0.6667, 0.1667, 0.4634], ["C", 0.8333, 0.5, 0.4634], ["C", 0.0, 0.8333, 0.4634], ["C", 0.0, 0.3333, 0.4634], ["Si", 0.1667, 0.6667, 0.4231], ["Si", 0.3333, 0.0, 0.4231], ["Si", 0.1667, 0.1667, 0.4231], ["Si", 0.3333, 0.5, 0.4231], ["Si", 0.5, 0.8333, 0.4231], ["Si", 0.5, 0.3333, 0.4231], ["Si", 0.6667, 0.6667, 0.4231], ["Si", 0.8333, 0.0, 0.4231], ["Si", 0.6667, 0.1667, 0.4231], ["Si", 0.8333, 0.5, 0.4231], ["Si", 0.0, 0.8333, 0.4231], ["Si", 0.0, 0.3333, 0.4231], ["C", 1.0, 0.5, 0.4099], ["C", 0.1667, 0.8333, 0.4099], ["C", 0.0, 0.0, 0.4099], ["C", 0.1667, 0.3333, 0.4099], ["C", 0.3333, 0.6667, 0.4099], ["C", 0.3333, 0.1667, 0.4099], ["C", 0.5, 0.5, 0.4099], ["C", 0.6667, 0.8333, 0.4099], ["C", 0.5, 1.0, 0.4099], ["C", 0.6667, 0.3333, 0.4099], ["C", 0.8333, 0.6667, 0.4099], ["C", 0.8333, 0.1667, 0.4099], ["Si", 1.0, 0.5, 0.3695], ["Si", 0.1667, 0.8333, 0.3695], ["Si", 0.0, 0.0, 0.3695], ["Si", 0.1667, 0.3333, 0.3695], ["Si", 0.3333, 0.6667, 0.3695], ["Si", 0.3333, 0.1667, 0.3695], ["Si", 0.5, 0.5, 0.3695], ["Si", 0.6667, 0.8333, 0.3695], ["Si", 0.5, 1.0, 0.3695], ["Si", 0.6667, 0.3333, 0.3695], ["Si", 0.8333, 0.6667, 0.3695], ["Si", 0.8333, 0.1667, 0.3695], ["C", 0.1667, 0.6667, 0.356], ["C", 0.3333, 0.0, 0.356], ["C", 0.1667, 0.1667, 0.356], ["C", 0.3333, 0.5, 0.356], ["C", 0.5, 0.8333, 0.356], ["C", 0.5, 0.3333, 0.356], ["C", 0.6667, 0.6667, 0.356], ["C", 0.8333, 0.0, 0.356], ["C", 0.6667, 0.1667, 0.356], ["C", 0.8333, 0.5, 0.356], ["C", 0.0, 0.8333, 0.356], ["C", 0.0, 0.3333, 0.356], ["H", 0.1667, 0.6667, 0.3332], ["H", 0.3333, 0.0, 0.3332], ["H", 0.1667, 0.1667, 0.3332], ["H", 0.3333, 0.5, 0.3332], ["H", 0.5, 0.8333, 0.3332], ["H", 0.5, 0.3333, 0.3332], ["H", 0.6667, 0.6667, 0.3332], ["H", 0.8333, 0.0, 0.3332], ["H", 0.6667, 0.1667, 0.3332], ["H", 0.8333, 0.5, 0.3332], ["H", 0.0, 0.8333, 0.3332], ["H", 0.0, 0.3333, 0.3332], ["Si", 0.9993, 0.4998, 0.9994], ["Si", 0.1648, 0.8305, 0.9992], ["Si", 0.0075, 0.0112, 0.997], ["Si", 0.1637, 0.3326, 0.0014], ["Si", 0.3314, 0.6662, 0.9982], ["Si", 0.3378, 0.1649, 0.001], ["Si", 0.5015, 0.5007, 0.002], ["Si", 0.6631, 0.8249, 0.9982], ["Si", 0.4968, 0.0025, 0.001], ["Si", 0.669, 0.3334, 0.0016], ["Si", 0.827, 0.6657, 0.9994], ["Si", 0.8273, 0.1688, 0.9999], ["C", 0.1665, 0.6661, 0.0131], ["C", 0.3296, 0.9965, 0.0146], ["C", 0.1708, 0.1687, 0.0135], ["C", 0.3318, 0.5004, 0.0131], ["C", 0.5003, 0.8339, 0.0116], ["C", 0.5012, 0.333, 0.0138], ["C", 0.6659, 0.6675, 0.0153], ["C", 0.8326, 0.9997, 0.0101], ["C", 0.6637, 0.1653, 0.015], ["C", 0.8343, 0.5028, 0.0134], ["C", 0.9985, 0.8366, 0.0107], ["C", 0.9966, 0.3318, 0.0138], ["Si", 0.1669, 0.6667, 0.0533], ["Si", 0.3323, 0.9989, 0.0541], ["Si", 0.1672, 0.1664, 0.0537], ["Si", 0.3329, 0.5005, 0.0535], ["Si", 0.5001, 0.8331, 0.0529], ["Si", 0.5002, 0.3332, 0.054], ["Si", 0.6669, 0.6673, 0.0543], ["Si", 0.8332, 0.9995, 0.0524], ["Si", 0.6662, 0.1663, 0.0544], ["Si", 0.8338, 0.501, 0.0535], ["Si", 0.9997, 0.8344, 0.0525], ["Si", 0.9991, 0.3331, 0.0537], ["C", 0.1667, 0.5, 0.067], ["C", 0.3333, 0.8333, 0.067], ["C", 0.1667, 1.0, 0.067], ["C", 0.3333, 0.3333, 0.067], ["C", 0.5, 0.6667, 0.067], ["C", 0.5, 0.1667, 0.067], ["C", 0.6667, 0.5, 0.067], ["C", 0.8333, 0.8333, 0.067], ["C", 0.6667, 1.0, 0.067], ["C", 0.8333, 0.3333, 0.067], ["C", 0.0, 0.6667, 0.067], ["C", 0.0, 0.1667, 0.067], ["Si", 0.1667, 0.5, 0.1073], ["Si", 0.3333, 0.8333, 0.1073], ["Si", 0.1667, 1.0, 0.1073], ["Si", 0.3333, 0.3333, 0.1073], ["Si", 0.5, 0.6667, 0.1073], ["Si", 0.5, 0.1667, 0.1073], ["Si", 0.6667, 0.5, 0.1073], ["Si", 0.8333, 0.8333, 0.1073], ["Si", 0.6667, 1.0, 0.1073], ["Si", 0.8333, 0.3333, 0.1073], ["Si", 0.0, 0.6667, 0.1073], ["Si", 0.0, 0.1667, 0.1073], ["C", 0.1667, 0.6667, 0.1208], ["C", 0.3333, 0.0, 0.1208], ["C", 0.1667, 0.1667, 0.1208], ["C", 0.3333, 0.5, 0.1208], ["C", 0.5, 0.8333, 0.1208], ["C", 0.5, 0.3333, 0.1208], ["C", 0.6667, 0.6667, 0.1208], ["C", 0.8333, 0.0, 0.1208], ["C", 0.6667, 0.1667, 0.1208], ["C", 0.8333, 0.5, 0.1208], ["C", 0.0, 0.8333, 0.1208], ["C", 0.0, 0.3333, 0.1208], ["Si", 0.1667, 0.6667, 0.161], ["Si", 0.3333, 0.0, 0.161], ["Si", 0.1667, 0.1667, 0.161], ["Si", 0.3333, 0.5, 0.161], ["Si", 0.5, 0.8333, 0.161], ["Si", 0.5, 0.3333, 0.161], ["Si", 0.6667, 0.6667, 0.161], ["Si", 0.8333, 0.0, 0.161], ["Si", 0.6667, 0.1667, 0.161], ["Si", 0.8333, 0.5, 0.161], ["Si", 0.0, 0.8333, 0.161], ["Si", 0.0, 0.3333, 0.161], ["C", 1.0, 0.5, 0.1743], ["C", 0.1667, 0.8333, 0.1743], ["C", 0.0, 0.0, 0.1743], ["C", 0.1667, 0.3333, 0.1743], ["C", 0.3333, 0.6667, 0.1743], ["C", 0.3333, 0.1667, 0.1743], ["C", 0.5, 0.5, 0.1743], ["C", 0.6667, 0.8333, 0.1743], ["C", 0.5, 1.0, 0.1743], ["C", 0.6667, 0.3333, 0.1743], ["C", 0.8333, 0.6667, 0.1743], ["C", 0.8333, 0.1667, 0.1743], ["Si", 1.0, 0.5, 0.2147], ["Si", 0.1667, 0.8333, 0.2147], ["Si", 0.0, 0.0, 0.2147], ["Si", 0.1667, 0.3333, 0.2147], ["Si", 0.3333, 0.6667, 0.2147], ["Si", 0.3333, 0.1667, 0.2147], ["Si", 0.5, 0.5, 0.2147], ["Si", 0.6667, 0.8333, 0.2147], ["Si", 0.5, 1.0, 0.2147], ["Si", 0.6667, 0.3333, 0.2147], ["Si", 0.8333, 0.6667, 0.2147], ["Si", 0.8333, 0.1667, 0.2147], ["C", 0.1667, 0.6667, 0.2281], ["C", 0.3333, 0.0, 0.2281], ["C", 0.1667, 0.1667, 0.2281], ["C", 0.3333, 0.5, 0.2281], ["C", 0.5, 0.8333, 0.2281], ["C", 0.5, 0.3333, 0.2281], ["C", 0.6667, 0.6667, 0.2281], ["C", 0.8333, 0.0, 0.2281], ["C", 0.6667, 0.1667, 0.2281], ["C", 0.8333, 0.5, 0.2281], ["C", 0.0, 0.8333, 0.2281], ["C", 0.0, 0.3333, 0.2281], ["H", 0.1667, 0.6667, 0.2509], ["H", 0.3333, 0.0, 0.2509], ["H", 0.1667, 0.1667, 0.2509], ["H", 0.3333, 0.5, 0.2509], ["H", 0.5, 0.8333, 0.2509], ["H", 0.5, 0.3333, 0.2509], ["H", 0.6667, 0.6667, 0.2509], ["H", 0.8333, 0.0, 0.2509], ["H", 0.6667, 0.1667, 0.2509], ["H", 0.8333, 0.5, 0.2509], ["H", 0.0, 0.8333, 0.2509], ["H", 0.0, 0.3333, 0.2509], ["O", 0.1178, 0.8165, 0.6208], ["O", 0.1428, 0.0914, 0.7776], ["O", 0.3197, 0.9809, 0.9291], ["O", 0.1932, 0.2298, 0.9249], ["O", 0.0972, 0.2881, 0.7691], ["Sc", 0.588, 0.132, 0.8336], ["Sc", 0.133, 0.528, 0.9337], ["B", 0.9248, 0.391, 0.8784], ["O", 0.717, 0.5131, 0.6633], ["O", 0.6505, 0.3336, 0.6182], ["O", 0.0059, 0.4915, 0.805], ["O", 0.4376, 0.371, 0.9106], ["B", 0.3561, 0.8249, 0.7805], ["B", 0.5784, 0.4725, 0.9156], ["O", 0.4819, 0.4883, 0.7163], ["Sc", 0.2811, 0.0907, 0.8052], ["O", 0.6958, 0.1315, 0.7288], ["B", 0.0721, 0.1491, 0.7642], ["O", 0.6367, 0.0506, 0.7987], ["O", 0.8794, 0.3337, 0.6829], ["O", 0.1517, 0.3196, 0.9664], ["O", 0.4958, 0.2019, 0.7947], ["O", 0.8574, 0.6748, 0.6164], ["Sc", 0.2013, 0.6018, 0.8338], ["O", 0.4016, 0.9727, 0.6678], ["O", 0.5085, 0.4706, 0.8049], ["O", 0.4957, 0.8664, 0.7673], ["O", 0.5247, 0.5163, 0.9678], ["O", 0.7777, 0.3392, 0.8788], ["O", 0.3632, 0.7949, 0.8569], ["B", 0.9794, 0.571, 0.7846], ["B", 0.4633, 0.7929, 0.6902], ["B", 0.8327, 0.9963, 0.6284], ["B", 0.3977, 0.9616, 0.6968], ["O", 0.9031, 0.5391, 0.709], ["B", 0.9816, 0.7533, 0.6327], ["O", 0.3824, 0.6648, 0.6777], ["O", 0.7916, 0.6572, 0.9652], ["B", 0.5518, 0.4372, 0.7331], ["O", 0.9272, 0.3484, 0.7312], ["O", 0.3054, 0.4925, 0.919], ["Sc", 0.4613, 0.3509, 0.6469], ["O", 0.8048, 0.1815, 0.9654], ["B", 0.3862, 0.0549, 0.9534], ["Sc", 0.6581, 0.4129, 0.7904], ["O", 0.1474, 0.4744, 0.6619], ["B", 0.1093, 0.4369, 0.6346], ["O", 0.9263, 0.8347, 0.7328], ["B", 0.4973, 0.8761, 0.8733], ["O", 0.3074, 0.2619, 0.8274], ["O", 0.6034, 0.8752, 0.6798], ["Sc", 0.526, 0.0915, 0.7623], ["B", 0.9087, 0.9486, 0.728], ["O", 0.1562, 0.3617, 0.6185], ["B", 0.9026, 0.4132, 0.8264], ["O", 0.9687, 0.0765, 0.7426], ["B", 0.2207, 0.8386, 0.9371], ["Sc", 0.7897, 0.3822, 0.6488], ["O", 0.36, 0.0077, 0.8382], ["B", 0.5155, 0.0465, 0.6489], ["O", 0.719, 0.733, 0.6709], ["O", 0.8146, 0.9425, 0.7062], ["O", 0.8333, 0.9974, 0.6593], ["O", 0.4822, 0.0184, 0.9662], ["B", 0.7211, 0.337, 0.9056], ["O", 0.5096, 0.8118, 0.8967], ["O", 0.3606, 0.6736, 0.6189], ["B", 0.7863, 0.2577, 0.7427], ["B", 0.4429, 0.2023, 0.7085], ["O", 0.9562, 0.9876, 0.6176], ["B", 0.29, 0.8627, 0.8441], ["O", 0.2463, 0.4632, 0.7085], ["O", 0.3006, 0.6943, 0.7944], ["O", 0.6282, 0.8161, 0.802], ["O", 0.5235, 0.5213, 0.6174], ["O", 0.832, 0.1278, 0.618], ["B", 0.3102, 0.3672, 0.9184], ["O", 0.3187, 0.9273, 0.7786], ["O", 0.0409, 0.0596, 0.9624], ["Sc", 0.1345, 0.4612, 0.7511], ["O", 0.7218, 0.2399, 0.924], ["B", 0.375, 0.401, 0.8207], ["O", 0.7593, 0.35, 0.8229], ["O", 0.647, 0.7788, 0.9633], ["O", 0.868, 0.5968, 0.7872], ["O", 0.4065, 0.8496, 0.7091], ["O", 0.9996, 0.4674, 0.6219], ["Sc", 0.5086, 0.6688, 0.6429], ["B", 0.6571, 0.6393, 0.956], ["Sc", 0.8885, 0.6463, 0.7428], ["O", 0.5009, 0.2887, 0.7328], ["O", 0.3657, 0.457, 0.6624], ["O", 0.7341, 0.3004, 0.7641], ["O", 0.1872, 0.7246, 0.9207], ["B", 0.7361, 0.2484, 0.9528], ["O", 0.6461, 0.1523, 0.6601], ["B", 0.1259, 0.1971, 0.9508], ["O", 0.3302, 0.663, 0.9634], ["Sc", 0.4748, 0.6968, 0.9303], ["O", 0.947, 0.7422, 0.6612], ["O", 0.6237, 0.6156, 0.9249], ["Sc", 0.7666, 0.1111, 0.6886], ["B", 0.9078, 0.4186, 0.7065], ["O", 0.6889, 0.8566, 0.6182], ["O", 0.6786, 0.3203, 0.9671], ["O", 0.6619, 0.5209, 0.7507], ["B", 0.7564, 0.8768, 0.6789], ["O", 0.165, 0.8274, 0.9648], ["O", 0.4959, 0.0057, 0.621], ["B", 0.5992, 0.9133, 0.791], ["O", 0.3417, 0.1953, 0.6199], ["O", 0.0564, 0.6064, 0.76], ["B", 0.2773, 0.5007, 0.6767], ["O", 0.3995, 0.0589, 0.7164], ["Sc", 0.4606, 0.6269, 0.7913], ["B", 0.3668, 0.499, 0.7255], ["O", 1.0, 0.4933, 0.9654], ["O", 0.4434, 0.2454, 0.6826], ["O", 0.6829, 0.4384, 0.9108], ["O", 0.593, 0.0072, 0.8626], ["O", 0.3527, 0.1513, 0.9661], ["O", 0.0129, 0.4244, 0.9001], ["O", 0.1567, 0.763, 0.8352], ["B", 0.7956, 0.6597, 0.6653], ["O", 0.3249, 0.5001, 0.8246], ["O", 0.359, 0.5423, 0.7525], ["O", 0.9832, 0.4194, 0.8501]]}, "structure_after_r2scan": {"lattice_angstrom": [[9.228, 5.328, 0.0], [-9.228, 5.328, 0.0], [0.0, 0.0, 46.91]], "sites_fractional": [["Si", 0.0001, 0.4931, 0.5849], ["Si", 0.1591, 0.8311, 0.5856], ["Si", 0.9937, 0.9982, 0.5833], ["Si", 0.1654, 0.3358, 0.5839], ["Si", 0.339, 0.668, 0.5849], ["Si", 0.3321, 0.17, 0.5858], ["Si", 0.5038, 0.5018, 0.5827], ["Si", 0.6701, 0.8368, 0.5827], ["Si", 0.4984, 0.0006, 0.5859], ["Si", 0.6618, 0.3313, 0.5837], ["Si", 0.8365, 0.6678, 0.582], ["Si", 0.8318, 0.1583, 0.5838], ["C", 0.1663, 0.665, 0.5732], ["C", 0.33, 0.9987, 0.5731], ["C", 0.1642, 0.167, 0.572], ["C", 0.3344, 0.4999, 0.5706], ["C", 0.5012, 0.8363, 0.5712], ["C", 0.4986, 0.3328, 0.5701], ["C", 0.6693, 0.6687, 0.5701], ["C", 0.832, 0.9986, 0.5683], ["C", 0.6658, 0.1653, 0.5719], ["C", 0.8343, 0.4971, 0.5715], ["C", 0.0005, 0.8352, 0.5697], ["C", 0.9967, 0.3295, 0.5706], ["Si", 0.1665, 0.6662, 0.5314], ["Si", 0.3324, 0.9995, 0.5316], ["Si", 0.1663, 0.1668, 0.5311], ["Si", 0.3335, 0.4998, 0.5305], ["Si", 0.5003, 0.8343, 0.5308], ["Si", 0.4993, 0.3329, 0.5303], ["Si", 0.6673, 0.6674, 0.5301], ["Si", 0.833, 0.9997, 0.5294], ["Si", 0.6663, 0.1659, 0.531], ["Si", 0.8339, 0.4989, 0.5306], ["Si", 0.0005, 0.8343, 0.5301], ["Si", 0.999, 0.3324, 0.5304], ["C", 0.1667, 0.5, 0.5172], ["C", 0.3333, 0.8333, 0.5172], ["C", 0.1667, 1.0, 0.5172], ["C", 0.3333, 0.3333, 0.5172], ["C", 0.5, 0.6667, 0.5172], ["C", 0.5, 0.1667, 0.5172], ["C", 0.6667, 0.5, 0.5172], ["C", 0.8333, 0.8333, 0.5172], ["C", 0.6667, 1.0, 0.5172], ["C", 0.8333, 0.3333, 0.5172], ["C", 0.0, 0.6667, 0.5172], ["C", 0.0, 0.1667, 0.5172], ["Si", 0.1667, 0.5, 0.4768], ["Si", 0.3333, 0.8333, 0.4768], ["Si", 0.1667, 1.0, 0.4768], ["Si", 0.3333, 0.3333, 0.4768], ["Si", 0.5, 0.6667, 0.4768], ["Si", 0.5, 0.1667, 0.4768], ["Si", 0.6667, 0.5, 0.4768], ["Si", 0.8333, 0.8333, 0.4768], ["Si", 0.6667, 1.0, 0.4768], ["Si", 0.8333, 0.3333, 0.4768], ["Si", 0.0, 0.6667, 0.4768], ["Si", 0.0, 0.1667, 0.4768], ["C", 0.1667, 0.6667, 0.4634], ["C", 0.3333, 0.0, 0.4634], ["C", 0.1667, 0.1667, 0.4634], ["C", 0.3333, 0.5, 0.4634], ["C", 0.5, 0.8333, 0.4634], ["C", 0.5, 0.3333, 0.4634], ["C", 0.6667, 0.6667, 0.4634], ["C", 0.8333, 0.0, 0.4634], ["C", 0.6667, 0.1667, 0.4634], ["C", 0.8333, 0.5, 0.4634], ["C", 0.0, 0.8333, 0.4634], ["C", 0.0, 0.3333, 0.4634], ["Si", 0.1667, 0.6667, 0.4231], ["Si", 0.3333, 0.0, 0.4231], ["Si", 0.1667, 0.1667, 0.4231], ["Si", 0.3333, 0.5, 0.4231], ["Si", 0.5, 0.8333, 0.4231], ["Si", 0.5, 0.3333, 0.4231], ["Si", 0.6667, 0.6667, 0.4231], ["Si", 0.8333, 0.0, 0.4231], ["Si", 0.6667, 0.1667, 0.4231], ["Si", 0.8333, 0.5, 0.4231], ["Si", 0.0, 0.8333, 0.4231], ["Si", 0.0, 0.3333, 0.4231], ["C", 1.0, 0.5, 0.4099], ["C", 0.1667, 0.8333, 0.4099], ["C", 0.0, 0.0, 0.4099], ["C", 0.1667, 0.3333, 0.4099], ["C", 0.3333, 0.6667, 0.4099], ["C", 0.3333, 0.1667, 0.4099], ["C", 0.5, 0.5, 0.4099], ["C", 0.6667, 0.8333, 0.4099], ["C", 0.5, 1.0, 0.4099], ["C", 0.6667, 0.3333, 0.4099], ["C", 0.8333, 0.6667, 0.4099], ["C", 0.8333, 0.1667, 0.4099], ["Si", 1.0, 0.5, 0.3695], ["Si", 0.1667, 0.8333, 0.3695], ["Si", 0.0, 0.0, 0.3695], ["Si", 0.1667, 0.3333, 0.3695], ["Si", 0.3333, 0.6667, 0.3695], ["Si", 0.3333, 0.1667, 0.3695], ["Si", 0.5, 0.5, 0.3695], ["Si", 0.6667, 0.8333, 0.3695], ["Si", 0.5, 1.0, 0.3695], ["Si", 0.6667, 0.3333, 0.3695], ["Si", 0.8333, 0.6667, 0.3695], ["Si", 0.8333, 0.1667, 0.3695], ["C", 0.1667, 0.6667, 0.356], ["C", 0.3333, 0.0, 0.356], ["C", 0.1667, 0.1667, 0.356], ["C", 0.3333, 0.5, 0.356], ["C", 0.5, 0.8333, 0.356], ["C", 0.5, 0.3333, 0.356], ["C", 0.6667, 0.6667, 0.356], ["C", 0.8333, 0.0, 0.356], ["C", 0.6667, 0.1667, 0.356], ["C", 0.8333, 0.5, 0.356], ["C", 0.0, 0.8333, 0.356], ["C", 0.0, 0.3333, 0.356], ["H", 0.1667, 0.6667, 0.3332], ["H", 0.3333, 0.0, 0.3332], ["H", 0.1667, 0.1667, 0.3332], ["H", 0.3333, 0.5, 0.3332], ["H", 0.5, 0.8333, 0.3332], ["H", 0.5, 0.3333, 0.3332], ["H", 0.6667, 0.6667, 0.3332], ["H", 0.8333, 0.0, 0.3332], ["H", 0.6667, 0.1667, 0.3332], ["H", 0.8333, 0.5, 0.3332], ["H", 0.0, 0.8333, 0.3332], ["H", 0.0, 0.3333, 0.3332], ["Si", 0.0001, 0.4997, 0.9997], ["Si", 0.1654, 0.83, 0.9993], ["Si", 0.0079, 0.0111, 0.9971], ["Si", 0.1644, 0.3327, 0.0016], ["Si", 0.3324, 0.6659, 0.9987], ["Si", 0.3382, 0.1646, 0.0011], ["Si", 0.502, 0.5005, 0.0019], ["Si", 0.6644, 0.8254, 0.9985], ["Si", 0.4977, 0.0025, 0.0011], ["Si", 0.6697, 0.3334, 0.0015], ["Si", 0.8284, 0.6653, 0.9997], ["Si", 0.8281, 0.1688, 1.0], ["C", 0.1672, 0.6661, 0.0132], ["C", 0.3299, 0.996, 0.0145], ["C", 0.1714, 0.1687, 0.0135], ["C", 0.3327, 0.4999, 0.0132], ["C", 0.5012, 0.8341, 0.0116], ["C", 0.5018, 0.333, 0.0137], ["C", 0.6666, 0.6672, 0.0153], ["C", 0.8333, 0.9999, 0.01], ["C", 0.6643, 0.1654, 0.015], ["C", 0.8349, 0.5024, 0.0134], ["C", 0.9995, 0.8365, 0.0106], ["C", 0.9974, 0.3316, 0.0138], ["Si", 0.1669, 0.6666, 0.0533], ["Si", 0.3323, 0.9988, 0.054], ["Si", 0.1674, 0.1664, 0.0536], ["Si", 0.3329, 0.5002, 0.0536], ["Si", 0.5003, 0.8333, 0.0529], ["Si", 0.5004, 0.3331, 0.0539], ["Si", 0.6669, 0.6671, 0.0543], ["Si", 0.8333, 0.9995, 0.0525], ["Si", 0.6662, 0.1663, 0.0543], ["Si", 0.8338, 0.5007, 0.0535], ["Si", 0.9998, 0.8343, 0.0525], ["Si", 0.9991, 0.333, 0.0537], ["C", 0.1667, 0.5, 0.067], ["C", 0.3333, 0.8333, 0.067], ["C", 0.1667, 1.0, 0.067], ["C", 0.3333, 0.3333, 0.067], ["C", 0.5, 0.6667, 0.067], ["C", 0.5, 0.1667, 0.067], ["C", 0.6667, 0.5, 0.067], ["C", 0.8333, 0.8333, 0.067], ["C", 0.6667, 1.0, 0.067], ["C", 0.8333, 0.3333, 0.067], ["C", 0.0, 0.6667, 0.067], ["C", 0.0, 0.1667, 0.067], ["Si", 0.1667, 0.5, 0.1073], ["Si", 0.3333, 0.8333, 0.1073], ["Si", 0.1667, 1.0, 0.1073], ["Si", 0.3333, 0.3333, 0.1073], ["Si", 0.5, 0.6667, 0.1073], ["Si", 0.5, 0.1667, 0.1073], ["Si", 0.6667, 0.5, 0.1073], ["Si", 0.8333, 0.8333, 0.1073], ["Si", 0.6667, 1.0, 0.1073], ["Si", 0.8333, 0.3333, 0.1073], ["Si", 0.0, 0.6667, 0.1073], ["Si", 0.0, 0.1667, 0.1073], ["C", 0.1667, 0.6667, 0.1208], ["C", 0.3333, 0.0, 0.1208], ["C", 0.1667, 0.1667, 0.1208], ["C", 0.3333, 0.5, 0.1208], ["C", 0.5, 0.8333, 0.1208], ["C", 0.5, 0.3333, 0.1208], ["C", 0.6667, 0.6667, 0.1208], ["C", 0.8333, 0.0, 0.1208], ["C", 0.6667, 0.1667, 0.1208], ["C", 0.8333, 0.5, 0.1208], ["C", 0.0, 0.8333, 0.1208], ["C", 0.0, 0.3333, 0.1208], ["Si", 0.1667, 0.6667, 0.161], ["Si", 0.3333, 0.0, 0.161], ["Si", 0.1667, 0.1667, 0.161], ["Si", 0.3333, 0.5, 0.161], ["Si", 0.5, 0.8333, 0.161], ["Si", 0.5, 0.3333, 0.161], ["Si", 0.6667, 0.6667, 0.161], ["Si", 0.8333, 0.0, 0.161], ["Si", 0.6667, 0.1667, 0.161], ["Si", 0.8333, 0.5, 0.161], ["Si", 0.0, 0.8333, 0.161], ["Si", 0.0, 0.3333, 0.161], ["C", 1.0, 0.5, 0.1743], ["C", 0.1667, 0.8333, 0.1743], ["C", 0.0, 0.0, 0.1743], ["C", 0.1667, 0.3333, 0.1743], ["C", 0.3333, 0.6667, 0.1743], ["C", 0.3333, 0.1667, 0.1743], ["C", 0.5, 0.5, 0.1743], ["C", 0.6667, 0.8333, 0.1743], ["C", 0.5, 1.0, 0.1743], ["C", 0.6667, 0.3333, 0.1743], ["C", 0.8333, 0.6667, 0.1743], ["C", 0.8333, 0.1667, 0.1743], ["Si", 1.0, 0.5, 0.2147], ["Si", 0.1667, 0.8333, 0.2147], ["Si", 0.0, 0.0, 0.2147], ["Si", 0.1667, 0.3333, 0.2147], ["Si", 0.3333, 0.6667, 0.2147], ["Si", 0.3333, 0.1667, 0.2147], ["Si", 0.5, 0.5, 0.2147], ["Si", 0.6667, 0.8333, 0.2147], ["Si", 0.5, 1.0, 0.2147], ["Si", 0.6667, 0.3333, 0.2147], ["Si", 0.8333, 0.6667, 0.2147], ["Si", 0.8333, 0.1667, 0.2147], ["C", 0.1667, 0.6667, 0.2281], ["C", 0.3333, 0.0, 0.2281], ["C", 0.1667, 0.1667, 0.2281], ["C", 0.3333, 0.5, 0.2281], ["C", 0.5, 0.8333, 0.2281], ["C", 0.5, 0.3333, 0.2281], ["C", 0.6667, 0.6667, 0.2281], ["C", 0.8333, 0.0, 0.2281], ["C", 0.6667, 0.1667, 0.2281], ["C", 0.8333, 0.5, 0.2281], ["C", 0.0, 0.8333, 0.2281], ["C", 0.0, 0.3333, 0.2281], ["H", 0.1667, 0.6667, 0.2509], ["H", 0.3333, 0.0, 0.2509], ["H", 0.1667, 0.1667, 0.2509], ["H", 0.3333, 0.5, 0.2509], ["H", 0.5, 0.8333, 0.2509], ["H", 0.5, 0.3333, 0.2509], ["H", 0.6667, 0.6667, 0.2509], ["H", 0.8333, 0.0, 0.2509], ["H", 0.6667, 0.1667, 0.2509], ["H", 0.8333, 0.5, 0.2509], ["H", 0.0, 0.8333, 0.2509], ["H", 0.0, 0.3333, 0.2509], ["O", 0.1205, 0.8172, 0.6206], ["O", 0.1647, 0.0879, 0.7763], ["O", 0.3207, 0.9794, 0.9292], ["O", 0.198, 0.2313, 0.9252], ["O", 0.1145, 0.2807, 0.768], ["Sc", 0.6139, 0.1389, 0.834], ["Sc", 0.1389, 0.5266, 0.9352], ["B", 0.9365, 0.3955, 0.8787], ["O", 0.7262, 0.51, 0.6646], ["O", 0.6508, 0.332, 0.6185], ["O", 0.0316, 0.4981, 0.805], ["O", 0.4433, 0.3702, 0.9111], ["B", 0.3799, 0.8333, 0.7806], ["B", 0.5842, 0.4735, 0.9155], ["O", 0.5022, 0.4954, 0.716], ["Sc", 0.3043, 0.0963, 0.805], ["O", 0.7075, 0.1301, 0.728], ["B", 0.091, 0.1422, 0.7629], ["O", 0.6596, 0.0571, 0.7985], ["O", 0.8848, 0.3249, 0.6811], ["O", 0.1528, 0.3207, 0.9663], ["O", 0.5191, 0.2093, 0.7937], ["O", 0.8594, 0.6726, 0.6166], ["Sc", 0.2255, 0.6099, 0.8342], ["O", 0.4045, 0.9682, 0.6682], ["O", 0.5317, 0.479, 0.8024], ["O", 0.518, 0.8733, 0.767], ["O", 0.5259, 0.5175, 0.9676], ["O", 0.7883, 0.3418, 0.8781], ["O", 0.3867, 0.8014, 0.8572], ["B", 0.0062, 0.573, 0.7833], ["B", 0.4674, 0.7903, 0.6902], ["B", 0.8344, 0.9934, 0.6281], ["B", 0.4047, 0.9601, 0.6972], ["O", 0.9339, 0.5395, 0.7069], ["B", 0.985, 0.7531, 0.6325], ["O", 0.3857, 0.6636, 0.6773], ["O", 0.7933, 0.6562, 0.9654], ["B", 0.574, 0.442, 0.7315], ["O", 0.9436, 0.3412, 0.729], ["O", 0.3135, 0.4943, 0.9191], ["Sc", 0.4642, 0.3458, 0.646], ["O", 0.8057, 0.1817, 0.9654], ["B", 0.387, 0.0546, 0.9535], ["Sc", 0.6821, 0.4188, 0.7887], ["O", 0.1525, 0.4709, 0.6622], ["B", 0.1127, 0.4351, 0.6347], ["O", 0.9462, 0.8311, 0.7297], ["B", 0.52, 0.8825, 0.874], ["O", 0.3341, 0.271, 0.8258], ["O", 0.6086, 0.8717, 0.6809], ["Sc", 0.546, 0.0968, 0.7614], ["B", 0.9233, 0.943, 0.7264], ["O", 0.1582, 0.3597, 0.6185], ["B", 0.9255, 0.4222, 0.8261], ["O", 0.9858, 0.0692, 0.7417], ["B", 0.2241, 0.8368, 0.9373], ["Sc", 0.7951, 0.3805, 0.6481], ["O", 0.3863, 0.015, 0.838], ["B", 0.5156, 0.0426, 0.6487], ["O", 0.7229, 0.7281, 0.6709], ["O", 0.8239, 0.9374, 0.706], ["O", 0.8357, 0.9922, 0.6591], ["O", 0.4836, 0.019, 0.9662], ["B", 0.7292, 0.3402, 0.905], ["O", 0.528, 0.8208, 0.898], ["O", 0.3618, 0.6698, 0.6189], ["B", 0.8033, 0.2564, 0.7412], ["B", 0.4543, 0.2032, 0.7081], ["O", 0.9568, 0.9841, 0.6174], ["B", 0.3152, 0.8702, 0.8444], ["O", 0.261, 0.4611, 0.7084], ["O", 0.3286, 0.7075, 0.7957], ["O", 0.6579, 0.8248, 0.7999], ["O", 0.5259, 0.5182, 0.6173], ["O", 0.8334, 0.1254, 0.6182], ["B", 0.3164, 0.3679, 0.9188], ["O", 0.3416, 0.9346, 0.7785], ["O", 0.0423, 0.061, 0.9624], ["Sc", 0.1489, 0.4508, 0.7492], ["O", 0.7283, 0.2435, 0.9236], ["B", 0.4, 0.4098, 0.8188], ["O", 0.783, 0.3585, 0.8217], ["O", 0.6496, 0.7795, 0.9634], ["O", 0.8956, 0.6004, 0.7849], ["O", 0.4117, 0.8473, 0.7094], ["O", 0.0023, 0.4662, 0.6223], ["Sc", 0.512, 0.6668, 0.6422], ["B", 0.66, 0.639, 0.9561], ["Sc", 0.916, 0.6458, 0.7404], ["O", 0.5181, 0.2925, 0.732], ["O", 0.3732, 0.4563, 0.6621], ["O", 0.7575, 0.3039, 0.7629], ["O", 0.1945, 0.7225, 0.9211], ["B", 0.7387, 0.2495, 0.9528], ["O", 0.6466, 0.1481, 0.6598], ["B", 0.1285, 0.198, 0.9509], ["O", 0.3324, 0.661, 0.9638], ["Sc", 0.4807, 0.6982, 0.9316], ["O", 0.9518, 0.7414, 0.661], ["O", 0.6286, 0.6156, 0.9249], ["Sc", 0.7696, 0.1047, 0.6871], ["B", 0.9268, 0.4134, 0.7042], ["O", 0.6892, 0.8545, 0.6182], ["O", 0.68, 0.3205, 0.9668], ["O", 0.6904, 0.5238, 0.748], ["B", 0.7623, 0.8719, 0.6789], ["O", 0.1666, 0.8253, 0.9647], ["O", 0.4945, 0.002, 0.621], ["B", 0.6262, 0.9221, 0.7901], ["O", 0.3401, 0.1909, 0.6198], ["O", 0.0836, 0.6028, 0.7589], ["B", 0.2848, 0.4989, 0.6761], ["O", 0.4111, 0.0603, 0.7166], ["Sc", 0.4848, 0.6375, 0.7899], ["B", 0.3849, 0.5021, 0.7248], ["O", 0.0015, 0.4937, 0.9656], ["O", 0.4484, 0.244, 0.6824], ["O", 0.6885, 0.4403, 0.9093], ["O", 0.617, 0.012, 0.8623], ["O", 0.3524, 0.1501, 0.9662], ["O", 0.0205, 0.4243, 0.9007], ["O", 0.1812, 0.7707, 0.8356], ["B", 0.8013, 0.657, 0.6655], ["O", 0.3502, 0.5085, 0.8232], ["O", 0.3759, 0.5455, 0.7519], ["O", 0.0009, 0.43, 0.8506]]}, "definitions": "The barrier for holes is the channel's valence edge less the insulator's, and that for electrons is the insulator's conduction edge less the channel's. By our own rule, the glass's valence edge passes over one filled level for every 20 anions, which in oxides usually puts it 0.2 to 0.7 eV under the highest, and with nitrogen can put it further. Its conduction edge passes over up to as many empty levels that are spread over fewer than ten atoms.", "run_times": ["r²SCAN and HSE06 on the channel's crystal (8 atoms): 8 s on 16 vCPUs (Intel Xeon).", "melt, quench and vibrations of the glass with PET-MAD, 6 runs (125 atoms): 2,438 to 2,941 s each on 4 vCPUs (AMD EPYC).", "r²SCAN relaxation of the glass in the DFT code, 6 runs (125 atoms): 363 to 1,267 s each on 16 vCPUs (AMD EPYC, Intel Xeon).", "levels of the glass in the DFT code, once with HSE06 and twice with dielectric-dependent PBE0, 6 runs (125 atoms): 294 to 540 s each on 16 vCPUs (AMD EPYC).", "melt and quench of the insulator on the channel with PET-MAD, 10 runs (295 atoms): 1,328 to 2,166 s each on 16 vCPUs (AMD EPYC).", "r²SCAN relaxation of the stack in the DFT code, 10 runs (391 atoms): 199 to 843 s each on 16 vCPUs (Intel Xeon)."]}